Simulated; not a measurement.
{"formula": "KCoF3", "space_group": "Pm-3m", "property": "the electronic and static permittivities, Born charges and optical vibrations at Γ", "method": {"name": "the dielectric response, starting from the crystal as relaxed in r²SCAN0", "program": "our DFT code", "run_in": "r²SCAN+U, with HSE06's ε∞", "as_run": ["A magnet's response isn't set up here in r²SCAN0, and r²SCAN gave no gap of 0.3 eV or more, so the crystal was relaxed again in r²SCAN+U, with a U of 2.3 eV on Co. Its cell is then 1.7% larger, with the space group Imma, and its gap on the k-mesh is 3.89 eV."], "in_general": "Perturbation theory gives the electronic permittivity and, except in most magnets, the Born charges. Where it can't take the ground state's functional, another stands in. Harmonic vibrations give the ions' part. Against measurements, r²SCAN's electronic permittivity was typically 5% off (HSE06's 2%), at worst 31% high or 66% low, and the top frequency 3%. Across 120 crystals, r²SCAN's static permittivity was typically 4% off below 20, and 21% above. Our DFT code gives the electrons' response and force constants. A repeat uses VASP. Our own scripts take slopes where runs give only forces or Berry phases, impose symmetry and sum rules, find the modes, and apply Gonze and Lee's formulas.", "caveats": ["Our DFT code calculated the vibrations at Γ and the Born charges in r²SCAN+U, from the forces and the Berry phases with atoms moved, for the relaxed crystal, in its magnetic order. Perturbation theory here doesn't take that functional with spin, so the electronic permittivity is HSE06's, on the same structure. In our tests HSE06's electronic permittivity was 5% below the measured one in MnO, and 7 to 25% below PBEsol+U's in four oxides."]}, "notes": ["Our DFT code calculated the vibrations at Γ and the Born charges in r²SCAN+U, from the forces and the Berry phases with atoms moved, for the relaxed crystal, in its magnetic order. Perturbation theory here doesn't take that functional with spin, so the electronic permittivity is HSE06's, on the same structure. In our tests HSE06's electronic permittivity was 5% below the measured one in MnO, and 7 to 25% below PBEsol+U's in four oxides."], "structure": {"cell": {"a": 4.042}, "sites": [["K", "1a", 0, 0, 0], ["Co", "1b", 0.5, 0.5, 0.5], ["F", "3c", 0, 0.5, 0.5]], "relaxed_in": "r²SCAN0", "starting_structure": "a measured one from the Crystallography Open Database"}, "values": {"electronic_permittivity": "2.25 (in HSE06, on the structure from r²SCAN+U)", "static_permittivity": 7.1, "refractive_index": "1.5 (in HSE06, on the structure from r²SCAN+U)", "birefringence": "0.001 (in HSE06, on the structure from r²SCAN+U)", "lowest_optical_vibration_at_Γ_in_cm⁻¹": "48 (in r²SCAN+U)", "highest_vibration_at_Γ_without_the_longitudinal_shift_in_cm⁻¹": "539 (in r²SCAN+U)", "highest_vibration_at_Γ_with_the_longitudinal_shift_in_cm⁻¹": 539}, "notes_on_the_results": {"notes": ["A magnet's response isn't set up here in r²SCAN0, and r²SCAN gave no gap of 0.3 eV or more, so the crystal was relaxed again in r²SCAN+U, with a U of 2.3 eV on Co. Its cell is then 1.7% larger, with the space group Imma, and its gap on the k-mesh is 3.89 eV.", "Electronic permittivity ε∞, with the ions held: 2.25 along a, 2.25 along b and 2.25 along c, with a mean of 2.25. Well below the gap and above the vibrations, the mean gives a refractive index of 1.500, and the birefringence is 0.001.", "Born charges in e, as means over directions, with their range over an element's sites: K +1.19, Co +2.24, F −1.14.", "Static permittivity, with the ions free and the cell held: 6.89 along a, 7.10 along b and 7.38 along c, with a mean of 7.12. Of the 4.87 that the ions add to the mean, 0.82 comes from the vibration at 130 cm⁻¹ (kinetic energy 75% K, 15% F and 11% Co), 0.81 from that at 128 cm⁻¹ (75% K, 14% F and 11% Co) and 0.80 from that at 125 cm⁻¹ (75% K, 13% F and 12% Co). The polar vibrations' mean frequency, weighted by what each adds and taken over inverse squares, is 160 cm⁻¹.", "Optical vibrations at Γ, without the longitudinal shift, run from 48 to 539 cm⁻¹, and number 27. The lowest one's kinetic energy is 100% F, and the highest one's 100% F. With the field that a long polar wave brings, the polar vibrations reach 530 cm⁻¹ at most, so the highest frequency is still the 539 of one that isn't polar.", "For comparison, the crystal was relaxed again and calculated wholly in PBEsol, with a U of 3.32 eV on Co. Its volume there is 0.5% smaller. That gives a mean electronic permittivity of 2.56 and a static one of 8.33, with the lowest vibration at 35 cm⁻¹."]}, "run_times": {"this_calculation": ["Our DFT code, r²SCAN relaxation, 2 runs (10 atoms, spin-polarised): 29 s (9×9×9 k-mesh, 2 steps) and 45 s (7×7×7 k-mesh, 6 steps) on 16 vCPUs (Intel Xeon).", "Our DFT code, r²SCAN+U single point, 8 runs (10 atoms, spin-polarised): from 7 s (48 k-points, light settings) to 90 s (4×4×4 k-mesh) on 4 vCPUs (Intel Xeon), summing to 4.5 min.", "Our DFT code, r²SCAN+U search for the lowest filling of the orbitals, 3 runs (10 atoms, spin-polarised, light settings): from 7 s (16 k-points) to 2.0 min (3×3×3 k-mesh) on 4 vCPUs (Intel Xeon), summing to 2.9 min.", "Our DFT code, r²SCAN+U relaxation (10 atoms, 4×4×4 k-mesh, spin-polarised, 11 steps): 4.7 min on 4 vCPUs (Intel Xeon).", "Our DFT code, r²SCAN+U relaxation, 2 runs (10 atoms, spin-polarised): 45 s (4×4×4 k-mesh, 8 steps) and 58 s (300 k-points, 2 steps) on 16 vCPUs (Intel Xeon).", "Our DFT code, r²SCAN+U single point with band energies, 3 runs (10 atoms, 300 k-points, spin-polarised): from 15 s (bands at 15 k-points) to 21 s (bands at 134 k-points) on 16 vCPUs (Intel Xeon), summing to 54 s.", "Our DFT code, r²SCAN+U finite-difference Γ-point phonons with their ground state (10 atoms, 4×4×4 k-mesh, spin-polarised): 10 min on 16 vCPUs (AMD EPYC).", "Our DFT code, r²SCAN+U single point with Berry-phase polarisation, 12 runs (10 atoms, 4×4×4 k-mesh, spin-polarised): 37 to 85 s each on 4 vCPUs (Intel Xeon), summing to 13 min.", "Our DFT code, HSE06 single point (10 atoms, 16 k-points, spin-polarised): 37 s on 16 vCPUs (AMD EPYC).", "Our DFT code, HSE06 DFPT permittivity and Born charges with their ground state (10 atoms, 16 k-points, spin-polarised): 2.3 min on 16 vCPUs (Intel Xeon).", "Our DFT code, PBEsol+U single point, 4 runs (10 atoms, spin-polarised): from 7 s (48 k-points, light settings) to 11 s (4×4×4 k-mesh) on 4 vCPUs (Intel Xeon), summing to 36 s.", "Our DFT code, PBEsol+U single point (10 atoms, 4×4×4 k-mesh, spin-polarised): 49 s on 16 vCPUs (Intel Xeon).", "Our DFT code, PBEsol+U search for the lowest filling of the orbitals, 3 runs (10 atoms, spin-polarised, light settings): from 5 s (3×3×3 k-mesh) to 32 s (16 k-points) on 4 vCPUs (Intel Xeon), summing to 63 s.", "Our DFT code, PBEsol+U relaxation (10 atoms, 4×4×4 k-mesh, spin-polarised, 8 steps): 2.3 min on 4 vCPUs (Intel Xeon).", "Our DFT code, PBEsol+U relaxation, 2 runs (10 atoms, spin-polarised): 75 s (4×4×4 k-mesh, 8 steps) and 87 s (7×7×7 k-mesh, 2 steps) on 16 vCPUs (Intel Xeon).", "Our DFT code, PBEsol+U single point, with its SCF unconverged (10 atoms, 4×4×4 k-mesh, spin-polarised): 49 s on 4 vCPUs (Intel Xeon).", "Our DFT code, PBEsol+U single point with band energies, 3 runs (10 atoms, 7×7×7 k-mesh, spin-polarised): from 19 s (bands at 231 k-points) to 39 s (bands at 90 k-points) on 16 vCPUs, summing to 92 s.", "Our DFT code, PBEsol+U DFPT Γ-point phonons, permittivity and Born charges with their ground state (10 atoms, 4×4×4 k-mesh, spin-polarised): 2.1 min on 16 vCPUs (AMD EPYC).", "Together these used 8.4 vCPU-hours."]}}